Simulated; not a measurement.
{"formula": "Ni8Ge2As", "space_group": "C2/m", "property": "orbital make-up of the electronic states", "method": {"name": "r²SCAN, with Löwdin's projections of the states", "program": "our DFT code", "known_error": "In our tests on 61 crystals, our DFT code and VASP agreed within 0.05 eV on a centre and 1 point on a share nine times in ten, but another choice of orbitals often changes a share by 10 to 60% of itself, and typically moves a centre by 0.1 eV, or by 0.3 for an early metal's d and 0.7 for a metal's p."}, "notes": ["Our DFT code projects the states on free atoms' orbitals, made orthogonal by Löwdin's method, and our own script averages over energy, so counts and shares are approximate.", "A shell's centre is the mean energy of the middle 80% of its filled states, over all its element's atoms, and its marks are the means around their 10% and 90% points. Its count includes its share of the bonds, so a formally empty shell has one too.", "Energies are from the Fermi level, and states are counted down to −12 eV, or −17 for Ge 4s, Ge 4p, As 4s and As 4p. A shell may have gaps between its marks, so its centre is a mean and needn't be a level. Weight in a distant band can pull a mark far out, and the centre too.", "Densities of states are of both spins, and are converged to about 5%, except beside narrow peaks and in dips. Those at the Fermi level are averaged over about 0.1 eV, so beside a steep edge they take in its tail.", "The rest of the states lies in shells that aren't named, such as most elements' outer s, or in no orbital, as between the atoms. Most metals' empty p shells aren't projected on, so their neighbours' counts and shares take in part of that weight."], "values": {"filled_shells": {"Ni 3d": {"electrons_per_atom": 8.9, "centre_eV": -1.89, "lower_mark_eV": -3.8, "upper_mark_eV": -0.6}, "Ge 4s": {"electrons_per_atom": 1.5, "centre_eV": -10.08, "lower_mark_eV": -11.4, "upper_mark_eV": -5.1}, "Ge 4p": {"electrons_per_atom": 3.2, "centre_eV": -4.66, "lower_mark_eV": -6.9, "upper_mark_eV": -1.9}, "As 4s": {"electrons_per_atom": 1.6, "centre_eV": -12.96, "lower_mark_eV": -13.7, "upper_mark_eV": -7.8}, "As 4p": {"electrons_per_atom": 3.8, "centre_eV": -5.59, "lower_mark_eV": -7.1, "upper_mark_eV": -2.4}}, "states_at_the_fermi_level_per_eV_per_atom": 0.58, "mean_states_per_eV_per_atom_in_ranges_from_the_fermi_level": {"−1.5 to 0 eV": 1.86, "−0.3 to 0 eV": 0.71, "0 to 0.3 eV": 0.48, "0 to 1.5 eV": 0.39}, "shares_at_the_fermi_level_percent": {"Ni 3d": 77, "Ge 4p": 9, "As 4p": 5, "Ge 4s": 2, "As 4s": 1, "the rest": 7}, "states_at_the_fermi_level_per_eV_per_atom_of_its_element": {"Ni 3d": 0.61, "Ge 4s": 0.051, "Ge 4p": 0.28, "As 4s": 0.051, "As 4p": 0.3}}, "structure": {"cell": {"a": 12.89, "b": 3.814, "c": 5.563, "beta": 111.56}, "sites": [["Ni", "4i", 0.0962, 0, 0.4449], ["Ni", "4i", 0.1667, 0, 0.9311], ["Ni", "4i", 0.3163, 0, 0.7462], ["Ni", "4i", 0.4763, 0, 0.2313], ["Ge", "4i", 0.3142, 0, 0.3257], ["As", "2a", 0, 0, 0]], "relaxed_in": "r²SCAN", "starting_structure": "a calculated one from the Alexandria database"}, "ground_state": {"method": "r²SCAN", "program": "our DFT code", "energy_above_hull_meV_per_atom": 73, "magnetic_order": "none"}, "notes_on_the_results": {"notes": ["Within 1.5 eV of the Fermi level the density of states, per eV and atom and averaged over about 0.1 eV, is highest (2.72) at −1.00 eV. Within 1.5 eV of the Fermi level it is lowest (0.31) at the upper end of that range."]}, "run_times": {"this_property": ["Our DFT code, r²SCAN single point with density of states (11 atoms, 700 k-points, 4,212-point k-mesh for the density of states): 63 s on 16 vCPUs (AMD EPYC)."]}}